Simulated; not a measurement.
{"film": "amorphous In–Zn oxide (In:Zn = 1:2)", "defect": "an oxygen vacancy", "method": "Plane-wave PAW DFT in VASP 6.6.1, with the potentials In_d, Ga_d_GW, Zn, O and H, at 450 eV, in a periodic amorphous cell of about 72 metal atoms, made self-consistent at the one k-point (¼, ¼, ¼). Each run begins with a rough one in PBEsol, which in a charged cell gives a BRMIX warning, as it starts from neutral atoms. Every run is a single point at a structure that r²SCAN relaxed in our DFT code, in a cell that a learned potential had quenched. A defect's structure is a minimum from a search about one site. It needn't be the lowest there, nor its charge the stable one. The cell has one defect for about 100 O, and a uniform background cancels any charge. Its O are matched to the perfect film's by the least movement, which also names any vacant site, and a distance from the defect is from the nearest of that site and its H. r²SCAN and LAK are meta-GGAs, and HSE06 is a screened hybrid. A shift is a core electron's binding energy, as XPS sees it, less its element's mean in the perfect cell. An initial-state shift has no hole, and is that of the depth of r²SCAN's 1s level, for the metals too. A shift with the hole comes from the cost in total energy of taking an electron from one atom's O 1s, In 3d, Ga 2p or Zn 2p shell and out of the cell, while the valence electrons relax, without spin, and the atoms and the other core electrons are held. That cost less the 1s level's depth is set against its mean over eight O, or two atoms of that metal, drawn at random from the perfect cell, and the difference is added to the initial-state shift. A defect's cell is aligned with the perfect one on the levels of the half of the atoms that lie furthest from the defect. The atoms described are any hydroxyl's O, the nearest metal to any H on metal and, where electrons are trapped, the nearby metal or pair of metals whose spheres gain most s electrons in r²SCAN. Beside an H, those must also match the metals that hold the electrons in our DFT code. If that leaves no O or no metal, the most changed one is added, which is that within 4 Å whose 1s level the defect moves most, up or down. In, Ga and Zn count as bonded to O within 2.65, 2.35 and 2.5 Å, and to H within 2.45, 2.2 and 2.25, and H to O within 1.3.", "film's_making": "The film is modelled by 7 cubic, periodic and stoichiometric cells of 156 atoms, with no surface and no hydrogen of their own. A learned potential cooled each from a melt, at 10 K/ps from 1,900 to 700 K, at no pressure. 1 more of this film's cells was dropped for beginning to crystallise. r²SCAN relaxed the cells to zero pressure, though a cube keeps a shear stress of about 1 GPa, and aged them: it put a vacancy (neutral, and +2) or a proton at each O, or a hydride beside each metal atom, relaxed, undid that and relaxed again, and kept any form that was over 0.04 eV lower with no O–O or metal–metal bond. A wider search can still find lower ones. A sputtered or ALD film isn't made so, and its structure may differ.", "known_errors": "An initial-state shift can have the wrong sign beside a defect: in our first 450 or so defects, r²SCAN's hole added 0.4 to 1.0 eV at a hydroxyl, and took 0.3 to 1.0 eV from a metal with trapped electrons, 0.2 ± 0.1 from a hydride's metal and 0.1 ± 0.2 from an O beside a vacancy. Beside a charged defect that was alone, with no free carriers, the shifts would be roughly 0.2 eV higher for each positive charge and lower for each negative one, which can be 100% of them, and that isn't added. The few drawn atoms leave the zero of the shifts with a hole unsure by about 0.04 eV, or 8% of a shift of 0.5 eV. In five defects' cells, a cutoff of 600 eV or four k-points moved r²SCAN's shifts by at most 0.01 eV, or 2% of their mean size. Between gases, such shifts were within about 5% of those of PySCF with all electrons, though each metal had only two or three gases. No larger cell was tried, and no second code has repeated a film.", "lab_check": "Against hydroxyls' measured O 1s shifts in eight crystalline hydroxides and oxyhydroxides, r²SCAN's were 14% (0.16 eV) off on average, mostly too small, which passes our bar of 25%. LAK's and HSE06's were 12% off. In amorphous InGaZnO₄, ZnGa₂O₄ and ZnAl₂O₄, seven separations of O 1s from a metal's line, less the same in that metal's own oxide, were 92% (0.23 eV) off in r²SCAN, which misses that bar, though the sources themselves scatter by 0.1 to 0.3 eV. The shifts of metal–metal bonds in GaSe and InSe had the right sign and were 33% too small, but are too few for a test. No shift at a vacancy or a hydride was checked.", "series": "XPS shifts: oxygen vacancies in amorphous In–Zn oxide (In:Zn = 1:2)", "cell": {"name": "cell 3, site 97", "atoms_with_no_defect": "In24 Zn48 O84", "side_Å": 12.44, "film's_density_g/cm³": 6.17}, "charge": "+2", "metals_about_the_vacant_site_in_the_perfect_film": "In2Zn2", "atoms_within_4_Å_of_the_defect_or_described_below,_by_their_numbers_in_this_cell,_xyz_in_Å": "the vacant site: 0.00 0.00 0.00; O 126: -1.75 -0.71 0.74; In 7: -0.22 0.89 -2.18; In 17: -0.80 -2.26 -0.39; Zn 65: 2.49 -0.06 -0.24; Zn 42: -0.90 -0.09 2.36; O 125: -0.78 -1.14 -2.23; O 150: 2.08 1.42 0.82; Zn 30: -2.57 1.07 0.29; O 79: 2.10 -1.62 -1.28; O 148: 0.87 -0.87 2.77; O 106: -2.44 0.93 -1.74; O 130: 0.28 2.82 -1.60; Zn 43: 1.60 0.96 2.67; Zn 35: 1.33 3.05 0.01; O 138: 0.67 -3.22 0.78; O 78: -0.20 1.62 3.11; O 74: -1.99 2.88 0.38; O 152: 1.84 0.99 -2.87; Zn 40: 1.93 -2.26 2.01; O 101: 3.40 -1.25 1.18", "about_this_form": ["The perfect film here is a lower form of the cell, to which the search for this defect led, though the drawn atoms are the first form's.", "The film doesn't go back once this defect is undone, so its changes include a lasting rearrangement."], "atoms": [{"line": "O 1s of atom 126", "is": "the most changed O within 4 Å", "neighbours_(and_how_many_O_each_metal_has)": "Zn at 1.93 Å (4 O), Zn at 2.01 Å (5 O), Zn at 2.10 Å (4 O), In at 2.14 Å (5 O)", "from_the_defect_Å": 2.03, "in_the_perfect_film": "Zn at 1.93 Å (4 O), Zn at 2.05 Å (4 O), Zn at 2.05 Å (4 O), Zn at 2.10 Å (5 O)", "moved_from_there_Å": 0.95, "initial-state_shift_in_r²SCAN_eV": 0.61, "of_which_the_change_from_the_perfect_film_eV": 0.69, "shift_with_the_hole_eV": {"r²SCAN": 0.56, "LAK": 0.61, "HSE06": 0.59}}, {"line": "In 3d of atom 17", "is": "the most changed metal within 4 Å", "neighbours": "O at 2.11, 2.11, 2.14, 2.15 and 2.28 Å; nearest metal Zn at 3.05 Å", "from_the_defect_Å": 2.43, "in_the_perfect_film": "O at 2.04, 2.13, 2.14, 2.15 and 2.21 Å; nearest metal Zn at 2.99 Å", "moved_from_there_Å": 0.82, "initial-state_shift_in_r²SCAN_eV": 0.41, "of_which_the_change_from_the_perfect_film_eV": 0.35, "shift_with_the_hole_eV": {"r²SCAN": 0.35, "LAK": 0.37, "HSE06": 0.39}}], "other_atoms_within_4_Å": {"columns": "the atom (and its neighbours), its distance from the defect in Å, its initial-state shift in r²SCAN, and the change in that from the perfect film, in eV", "rows": ["In 7 (5 O, was 6 O) 2.36 0.16 0.34", "Zn 65 (4 O) 2.50 0.34 0.26", "Zn 42 (4 O) 2.53 -0.12 -0.21", "O 125 (In4) 2.62 0.42 0.35", "O 150 (Zn4) 2.65 0.22 0.34", "Zn 30 (5 O, was 4 O) 2.80 0.11 -0.10", "O 79 (In2Zn2, was In3Zn) 2.94 -0.45 -0.10", "O 148 (InZn3) 3.03 -0.51 -0.20", "O 106 (In2Zn2) 3.14 0.17 0.01", "O 130 (InZn3) 3.26 0.00 0.14", "Zn 43 (4 O, was 5 O) 3.26 -0.29 -0.14", "Zn 35 (4 O) 3.33 -0.08 -0.12", "O 138 (In2Zn2, was In2Zn) 3.38 0.19 0.42", "O 78 (In2Zn2, was In3Zn2) 3.51 -0.35 -0.38", "O 74 (InZn3, was InZn2) 3.52 -0.24 0.09", "O 152 (In2Zn2) 3.55 -0.36 0.13", "Zn 40 (4 O, was 5 O) 3.59 -0.50 0.10", "O 101 (InZn3) 3.81 -0.17 0.01"]}, "initial-state_shifts_in_r²SCAN_of_the_cell's_83_O": {"mean_change_from_the_perfect_film_of_the_12_within_4_Å_eV": 0.12, "greatest_eV": {"here": 0.83, "at_the_same_sites_in_the_perfect_film": 0.69}, "number_over_+0.8_eV": {"here": 1, "at_the_same_sites_in_the_perfect_film": 0}}, "rough_addition_to_the_shifts_beside_the_defect_if_it_were_alone,_with_no_background_or_free_carriers,_as_a_point_charge_in_the_film's_calculated_static_permittivity_eV": 0.38, "mean_seconds_for_one_hole_on_16_vCPUs,_with_the_last_two_starting_from_r²SCAN's_orbitals": {"the start in PBEsol": 190, "r²SCAN": 388, "LAK": 362, "HSE06": 1828}, "run_times": ["r²SCAN ground state, with core levels and field gradients, in VASP, 2 runs (155 to 156 atoms): 456 to 607 s each on 16 vCPUs (Intel Xeon).", "single points with a core hole in r²SCAN, then LAK, then HSE06, in VASP, 2 runs (155 atoms): 2,720 to 2,818 s each on 16 vCPUs (AMD EPYC).", "LAK ground state, with core levels and field gradients, in VASP (155 atoms): 822 s on 16 vCPUs (AMD EPYC).", "HSE06 ground state, with core levels and field gradients, in VASP (155 atoms): 1,957 s on 16 vCPUs (Intel Xeon)."]}